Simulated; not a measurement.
{"formula": "CoTiO3", "space_group": "R-3", "property": "the band gap in LAK, TASK, mTASK or HLE17, semilocal stand-ins for a hybrid", "method": {"name": "a meta-GGA made for gaps, starting from the crystal as relaxed in r²SCAN+U (U = 2.3 eV on Co and 1.4 eV on Ti)", "program": "VASP 6.6.1", "settings": {"functional": "HLE17"}, "run_in": "HLE17", "in_general": "Each meta-GGA is self-consistent on the ground state's structure and magnetic order, without spin–orbit coupling. Against measured gaps, our mean signed errors for s–p semiconductors and for insulators over 4.5 eV were: TASK +0.1 and −0.5 eV, mTASK +0.4 and +0.5, LAK −0.2 and −2.4, HLE17 −0.3 and −1.7, and r²SCAN −0.6 and −2.5. All were low for oxides with empty d shells, and TASK averaged −0.7 in oxides and fluorides. VASP gives the levels, and our own scripts find the band edges. Any check in GPAW calls Libxc through a wrapper of our own for LAK and HLE17, and makes some of its PAW files afresh.", "caveats": ["HLE17's authors scaled its exchange and correlation empirically, partly to match semiconductors' measured band gaps, and this crystal may have been among those used."]}, "structure": {"cell": {"a": 5.08, "c": 13.897}, "sites": [["Co", "6c", 0, 0, 0.1432], ["Ti", "6c", 0, 0, 0.3546], ["O", "18f", 0.0183, 0.3719, 0.9208]], "relaxed_in": "r²SCAN+U (U = 2.3 eV on Co and 1.4 eV on Ti)", "starting_structure": "a measured one from the Crystallography Open Database"}, "values": {"band_gap_in_HLE17_in_eV": 2.06, "excess_of_the_least_direct_gap_over_the_band_gap_in_HLE17_in_eV": 0.01}, "notes_on_the_results": {"notes": ["Band gap in HLE17, by VASP, on the structure and in the magnetic order that r²SCAN+U gave: 2.06 eV, indirect. The least direct gap is 2.07 eV. That is in the zone of the magnetic cell, which is twice as large as the crystal's primitive cell and folds its bands. It has no U, but was started by a run in r²SCAN with one, in the ground state's filling of the d orbitals, and kept that filling.", "Band gap in r²SCAN+U itself, by our DFT code in the ground state: 2.88 eV, indirect.", "Moments within atomic spheres in HLE17: Co 2.58 μB (r²SCAN+U has 2.59)."]}, "run_times": {"this_calculation": ["VASP, HLE17 ground state and band-edge search, including its r²SCAN+U start (20 atoms, 49 k-points, spin-polarised): 39 min on 16 vCPUs (AMD EPYC)."]}}